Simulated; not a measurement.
{"formula": "Mg5HfAu6", "space_group": "Immm", "property": "Mössbauer parameters", "of": {"nucleus": "197Au"}, "method": {"name": "r²SCAN", "program": "dft", "known_error": "Those of linear gold(I) were 11 to 38% too small, and those of square-planar gold(III) up to 1.9 mm/s off, most of all where the measured one is near zero."}, "notes": ["Spin–orbit coupling is left out, which can move the gradients at and beside Hf and Au. In our tests it moved some heavy elements' by next to nothing, and Bi's in Bi₂Se₃ by over half.", "The line was fitted to shifts from −1.47 to +2.45 mm/s, so one outside that range may be further off."], "caution": "Some of these results are doubtful; see the notes after them.", "structure": {"cell": {"a": 4.669, "b": 6.595, "c": 14.016}, "sites": [["Mg", "2a", 0, 0, 0], ["Mg", "4i", 0, 0, 0.3301], ["Mg", "4j", 0.5, 0, 0.167], ["Hf", "2d", 0.5, 0, 0.5], ["Au", "4h", 0, 0.2426, 0.5], ["Au", "8l", 0, 0.2494, 0.1638]], "relaxed_in": "r²SCAN", "starting_structure": "a calculated one from the Alexandria database"}, "values": {"sites": {"Au1": {"isomer_shift_mm_per_s": null, "quadrupole_splitting_mm_per_s": 0.27}, "Au2": {"isomer_shift_mm_per_s": null, "quadrupole_splitting_mm_per_s": -0.4, "Vzz_1e21_V_per_m2": -3.79, "asymmetry": 0.13, "Vzz_axis": "along its bonds to Hf and Mg"}}}, "ground_state": {"method": "r²SCAN", "program": "dft", "energy_above_hull_meV_per_atom": 20, "magnetic_order": "none"}, "notes_on_the_results": {"notes": ["The parameters are for atoms at rest. Velocities are for the γ ray of 77.3 keV. The splitting has the sign of eQVzz, for the ground level's tabulated quadrupole moment Q of +547 mb (Stone, IAEA, INDC(NDS)-0833, 2021). A site's number counts its element's sites in the structure's order.", "At Au1 the isomer shift comes out as +4.89 mm/s.", "At Au1, a coarser mesh of k-points changes the quadrupole splitting by 0.09 mm/s.", "So its gradient, in 10²¹ V/m², isn't given as a value: Vzz = +2.26 along c and η = 0.82.", "At Au2 the isomer shift comes out as +4.77 mm/s.", "At Au2, a coarser mesh of k-points changes the quadrupole splitting by 0.06 mm/s.", "By Löwdin's projections in the DFT code, Au1's d orbitals hold 9.71 electrons, and dxy + dx²−y² − (dxz + dyz)/2 − dz² is −0.05, with z along the axis of Vzz; Au2's d orbitals hold 9.77 electrons, and dxy + dx²−y² − (dxz + dyz)/2 − dz² is +0.05, with z along the axis of Vzz. These counts move charge from anions to cations, so they compare only between sites with like neighbours, and to about 0.03 electron. A positive imbalance makes Vzz more positive, but uneven p orbitals, which aren't counted, often outweigh it.", "The isomer shift is against a source in Pt, from the density at the nucleus by a straight line that is fitted to the measured shifts of 12 sites. It misses those by nearly a fifth of their range, so the shift isn't given as a value.", "The remaining notes are on the crystal's structure and ground state.", "The crystal's relaxation began in space group C2/m with 12 atoms in the primitive cell, and ended within 0.03 Å of the higher symmetry of space group Immm."]}, "run_times": {"this_property": ["r²SCAN single point with electric field gradients (12 atoms, 960 k-points): 55 s on 16 vCPUs (Intel Xeon).", "r²SCAN single point with electric field gradients on a coarser k-mesh as a check (12 atoms, 432 k-points): 1.8 min on 4 vCPUs (Intel Xeon).", "r²SCAN single point (12 atoms, 432 k-points): 26 s on 16 vCPUs (AMD EPYC).", "Together these used 29 vCPU-minutes."]}}